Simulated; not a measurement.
{"formula": "CsMnP2Se7", "space_group": "C2", "property": "relaxed structure and formation energy", "method": {"name": "r²SCAN+rVV10", "program": "dft"}, "notes": ["A learned potential took the relaxation's first steps, and DFT finished it. No distortion of lower symmetry was looked for, except any that an order of spins or orbitals brings, so the crystal may be unstable against one.", "The hull is built from a list of measured and predicted phases of these elements, in the same method. Most of those were relaxed by a learned potential and then loosely by DFT, which in a few left the potential's cell as it was.", "In our tests the cohesive energies of 22 transition metals missed by 0.4 eV per atom on average, and a compound carries its elements' errors in proportion.", "The states at the Fermi level are averaged over about 0.1 eV.", "A label such as Se1 counts that element's sites, in the structure's order.", "Our list of phases has no other structure of this formula, so none was compared.", "Without a U, r²SCAN+rVV10 can turn an insulating sulfide or selenide with moments into a metal, as r²SCAN did GaV₄S₈ in our tests, though most such metals had no gap in HSE06 either.", "r²SCAN+rVV10 can give a metal moments that are too large, or that the real one lacks, and can choose the wrong order."], "values": {"formation_energy_eV_per_atom": -0.508, "energy_above_hull_meV_per_atom": 32, "cohesive_energy_eV_per_atom": 3.26, "band_gap_eV": 0.0, "states_at_fermi_level_per_eV_per_atom": 0.19, "unenhanced_sommerfeld_coefficient_mJ_per_K2_per_mol_of_atoms": 0.44, "density_g_per_cm3": 4.24, "volume_Å3_per_atom": 28.55, "magnetic_order": "ferromagnetic", "kind_of_order_is_decided_in_this_method": true, "net_moment_μB_per_formula_unit": 4.0, "dimensions_of_bonding": 3, "is_polar": true, "nearest_neighbours_Å": {"P–Se": 2.17, "Mn–Se": 2.54, "Cs–Se": 3.57}, "neighbours": {"Cs": "12 Se at 3.57 to 4.36 Å [2 more Se at 4.72 Å]", "Mn": "6 Se (2 at 2.54, 2 at 2.63 and 2 at 2.64 Å) [MnSe₆ octahedron, angles 82 to 106°]", "P": "4 Se at 2.17 to 2.31 Å", "Se1": "2 P at 2.31 Å (104° apart) and 2 Cs at 3.57 Å", "Se2": "1 P at 2.17 Å, 1 Mn at 2.63 Å (P–Se–Mn 112°) and 1 Cs at 3.68 Å", "Se3": "1 P at 2.19 Å, 1 Mn at 2.54 Å (P–Se–Mn 86°) and 2 Cs at 3.88 and 4.36 Å", "Se4": "1 P at 2.18 Å, 1 Mn at 2.64 Å (P–Se–Mn 84°) and 2 Cs at 3.86 and 4.24 Å"}, "shortest_distances_of_other_pairs_Å": {"Cs–P": 4.34}, "lowest_mixture_of_other_formulas": [{"formula": "MnPSe3", "space_group": "R-3", "share_of_atoms": 0.404, "formation_energy_eV_per_atom": -0.504, "structure_is_from": "the Materials Project"}, {"formula": "CsPSe6", "space_group": "P2/c", "share_of_atoms": 0.323, "formation_energy_eV_per_atom": -0.436, "structure_is_from": "the Materials Project"}, {"formula": "Cs3P4Se9", "space_group": "P2_1/c", "share_of_atoms": 0.162, "formation_energy_eV_per_atom": -0.643, "structure_is_by_analogy": true}, {"formula": "Cs2MnP2Se6", "space_group": "P2_1/c", "share_of_atoms": 0.111, "formation_energy_eV_per_atom": -0.821, "structure_is_from": "the Materials Project"}], "energy_above_that_mixture_meV_per_atom": 32}, "structure": {"cell": {"a": 9.135, "b": 10.088, "c": 6.888, "beta": 98.27}, "sites": [["Cs", "2a", 0, 0, 0], ["Mn", "2b", 0, 0.586, 0.5], ["P", "4c", 0.1981, 0.2345, 0.5778], ["Se", "2b", 0, 0.0931, 0.5], ["Se", "4c", 0.1357, 0.4061, 0.7365], ["Se", "4c", 0.1517, 0.6111, 0.2206], ["Se", "4c", 0.1902, 0.7595, 0.6782]], "relaxed_in": "r²SCAN+rVV10", "before_relaxation": {"source": "a calculated one from the Open Quantum Materials Database", "space_group": "C2", "cell": {"a": 9.218, "b": 10.29, "c": 7.17, "beta": 97.87}, "sites": [["Cs", "2a", 0, 0, 0], ["Mn", "2b", 0, 0.5894, 0.5], ["P", "4c", 0.1986, 0.24, 0.5743], ["Se", "2b", 0, 0.1008, 0.5], ["Se", "4c", 0.1377, 0.4136, 0.7232], ["Se", "4c", 0.1529, 0.6146, 0.2329], ["Se", "4c", 0.1835, 0.7588, 0.6717]]}}, "notes_on_the_results": {"notes": ["Through its 6 Se, Mn shares edges with 2 P, and corners with 2 P. Through its 4 Se, P shares an edge with 1 Mn, and corners with 1 Mn and 1 P (P–Se–P 104°). That count leaves out Cs.", "The formation energy is relative to bcc Cs, antiferromagnetic δ-Mn (lower in r²SCAN+rVV10 than its usual form), black P (measured enthalpies usually start from red P or else from white P, which lies higher) and trigonal Se.", "Its Fermi level lies about 0.4 eV below a gap of about 0.3 eV, with 1 hole between them for every 11 atoms."], "on_the_method": {"known_error": "On compounds with a large volume per atom in our tests, it missed measured formation enthalpies by 0.06 eV per atom and volumes by 1.7% on average. Its competing phases and elements may have used any of our builds. Put on one zero, their energies agreed within 0.13 meV per atom in nine of ten, but about one magnetic run in fifty ended in another state."}}, "run_times": {"relaxation_and_ground_state": ["The learned potential PET-OMat, first guess at the structure, which DFT may not use (11 atoms): 13 s on 4 vCPUs (Intel Xeon).", "r²SCAN+rVV10 single point (11 atoms, 32 k-points, spin-polarised): 21 s on 4 vCPUs (Intel Xeon).", "r²SCAN+rVV10 single point, 14 runs (spin-polarised): from 25 s (11 atoms, 150 k-points, light settings) to 2.7 min (44 atoms, 48 k-points, light settings) on 16 vCPUs (Intel Xeon), summing to 13 min.", "r²SCAN+rVV10 relaxation, 3 runs (spin-polarised): from 44 s (11 atoms, 128 k-points, 2 steps) to 3.2 min (22 atoms, 72 k-points, 7 steps) on 16 vCPUs (Intel Xeon), summing to 6.2 min.", "r²SCAN+rVV10 single point with band energies, 3 runs (11 atoms, 270 k-points, spin-polarised): from 54 s (bands at 13 k-points) to 2.2 min (bands at 222 k-points) on 16 vCPUs (Intel Xeon), summing to 4.0 min.", "Together these used 6.3 vCPU-hours."]}}